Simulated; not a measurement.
{"formula": "MgRhPt6", "space_group": "P4/mmm", "property": "Bader charges", "method": {"name": "r²SCAN, with Bader's analysis of the density", "program": "our DFT code", "known_error": "In our tests on over 100 crystals, our DFT code's and VASP's mean charges of an element differed by 0.01 e in the median, and by about 0.3 e at most, in perchlorates, where our DFT code's match a calculation with all the electrons."}, "notes": ["A Bader charge is not an oxidation state: in a salt it's usually smaller, and in an alloy it also counts how the atoms share the space.", "Our own script averages the atoms' charges, and gives any maximum of the density on a bond between two like atoms of a non-metal or metalloid to those atoms.", "Electrons between the atoms, as in an electride, count as an atom's unless the density has a maximum there.", "The values leave out spin–orbit coupling.", "The remaining notes are on the crystal's structure and ground state.", "The magnetic orders were compared without spin–orbit coupling, which is strong on Rh, and can change which is lowest.", "r²SCAN can give a metal moments that are too large, or that the real one lacks, and can choose the wrong order."], "values": {"mean_charges_e": {"Mg": 1.66, "Rh": 0.32, "Pt": -0.33}, "mean_basin_volumes_Å3": {"Mg": 4.9, "Rh": 13.4, "Pt": 17.1}}, "structure": {"cell": {"a": 5.533, "c": 3.948}, "sites": [["Mg", "1a", 0, 0, 0], ["Rh", "1c", 0.5, 0.5, 0], ["Pt", "2f", 0, 0.5, 0], ["Pt", "4k", 0.2515, 0.2515, 0.5]], "relaxed_in": "r²SCAN", "starting_structure": "a calculated one from the Alexandria database"}, "ground_state": {"method": "r²SCAN", "program": "our DFT code", "energy_above_hull_meV_per_atom": 32, "magnetic_order": "ferromagnetic"}, "run_times": {"this_property": ["Our DFT code, r²SCAN single point with Bader charges (8 atoms, 784 k-points, spin-polarised): 71 s on 4 vCPUs (AMD EPYC)."]}}